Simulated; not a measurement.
{"formula": "Ca3MnFe2O8", "space_group": "P2_1", "property": "surface energy and band edges", "of": {"face": "(0 0 1)", "terminations": ["Ca2O2, with 2 O at 1.64 Å beneath it as cut", "2 O, with MnFe at 0.22 Å beneath it as cut"]}, "method": {"name": "r²SCAN+U (U = 1.7 eV on Mn and 2.5 eV on Fe) on a slab, with HSE06 for the band edges that are marked so", "program": "dft"}, "notes": ["The cut breaks 20.3 Ca–O (2.46 to 2.84 Å), 3.4 Fe–O (1.95 Å) and 3.4 Mn–O (1.85 Å) bonds per nm², for the two new faces together.", "The slab's two sides differ, so its energy and stress are their means, and any pair of numbers is in the order of the terminations.", "With a U, the d or f electrons at a face may have several states, and no other was sought.", "The slab is bare and stoichiometric. A learned potential (PET-OMat) chose its cut and starting positions, from which r²SCAN+U relaxed it, with its middle held.", "The remaining notes are on the crystal's structure and ground state.", "In our tests on oxides, the gap in r²SCAN with a U missed measured ones by 0.5 eV on average, and was about as often too wide as too narrow.", "r²SCAN+U can choose the wrong magnetic order, or give one to a crystal that really has none."], "caution": "Some of these results are doubtful; see the notes after them.", "values": {"mean_surface_energy_J_per_m2": null, "ionisation_energy_eV": null, "electron_affinity_eV": null}, "structure": {"cell": {"a": 5.489, "b": 5.374, "c": 11.067, "beta": 90.14}, "sites": [["Ca", "2a", 0.2247, -0.0018, 0.1914], ["Ca", "2a", 0.2244, 0, 0.8079], ["Ca", "2a", 0.2355, 0.0407, 0.5001], ["Mn", "2a", 0.2595, 0.5189, 0.6691], ["Fe", "2a", 0.2594, 0.5187, 0.3328], ["Fe", "2a", 0.3166, 0.4618, 0.9985], ["O", "2a", 0.0031, 0.7857, 0.3516], ["O", "2a", 0.0208, 0.7766, 0.6473], ["O", "2a", 0.1792, 0.5439, 0.1452], ["O", "2a", 0.1818, 0.5413, 0.8486], ["O", "2a", 0.329, 0.5089, 0.5053], ["O", "2a", 0.3688, 0.1107, 0.0002], ["O", "2a", 0.4797, 0.2594, 0.6999], ["O", "2a", 0.4882, 0.2487, 0.301]], "relaxed_in": "r²SCAN+U (U = 1.7 eV on Mn and 2.5 eV on Fe)", "starting_structure": "a guess, made by putting other elements into another crystal's structure, and relaxing or resizing it with learned potentials", "slab": {"atoms": 112, "thickness_A": 22.1, "surface_cell": {"a": 5.37, "b": 10.98, "gamma": 90.0}}}, "ground_state": {"method": "r²SCAN+U", "program": "dft", "energy_above_hull_meV_per_atom": 0, "magnetic_order": "antiferromagnetic"}, "notes_on_the_results": {"notes": ["The slab, or the cell that it's set against, may not have kept the crystal's state of spins and orbitals, since the slab has under a quarter of that cell's gap. So its figures are unreliable, and none is given as a value."], "on_the_method": {"known_error": "None applies, since it gives no value."}}, "run_times": {"this_property": ["The learned potential PET-OMat, first guess at the structure, which DFT may not use (56 atoms): 13 s on 4 vCPUs (Intel Xeon).", "The learned potential PET-OMat, screening and relaxations of candidate slabs, 5 runs: from 10 s (at most 96 atoms) to 9.1 min (at most 200 atoms, 10 faces) on 16 vCPUs, summing to 15 min.", "r²SCAN+U single point, 20 runs (spin-polarised): from 32 s (56 atoms, 6 k-points, cell with vacuum) to 12 min (112 atoms, 9 k-points, cell with vacuum) on 16 vCPUs, summing to 72 min.", "r²SCAN+U single point, 4 runs (spin-polarised, cell with vacuum): from 7.2 min (112 atoms, 55 k-points) to 36 min (168 atoms, 25 k-points) on 32 vCPUs, summing to 73 min.", "r²SCAN+U relaxation in a fixed cell, 9 runs (spin-polarised, cell with vacuum): from 36 s (56 atoms, 6 k-points, 6 steps) to 13 min (168 atoms, 6 k-points, 8 steps) on 16 vCPUs, summing to 40 min.", "r²SCAN+U single point with band energies (112 atoms, 55 k-points, bands at 22 k-points, spin-polarised, cell with vacuum): 12 min on 32 vCPUs (AMD EPYC).", "r²SCAN+U single point with band energies, 4 runs (spin-polarised): from 26 s (56 atoms, 12 k-points, bands at 1 k-point) to 17 min (112 atoms, 8 k-points, bands at 18 k-points, cell with vacuum) on 16 vCPUs, summing to 42 min.", "HSE06 single point with band energies (56 atoms, 12 k-points, bands at 2 k-points, spin-polarised): 3.3 min on 32 vCPUs (AMD EPYC).", "HSE06 single point, 3 runs (56 atoms, spin-polarised, cell with vacuum): from 4.5 min (6 k-points) to 6.0 min (8 k-points) on 16 vCPUs, summing to 15 min.", "HSE06 single point (112 atoms, 4 k-points, spin-polarised, cell with vacuum): 14 min on 32 vCPUs (Intel Xeon).", "Together these used 103 vCPU-hours.", "These runs were for 5 cuts of its faces together."]}}